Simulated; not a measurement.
{"material": "amorphous La₄₃Al₂₃Hf₂₀Nb₁₄ oxide", "family": "amorphous high-κ oxides", "design": {"base": "La", "second": "Al", "second_percent": 23, "third": "Hf", "third_percent": 20, "fourth": "Nb", "fourth_percent": 14, "nitrogen": 0}, "nominal_atomic_percent": {"Al": 8.39, "Hf": 7.3, "La": 15.69, "Nb": 5.11, "O": 63.5}, "method": "One cell of this glass, which learned potentials quenched from the melt and DFT then relaxed. One cell's values scatter about the glass's. Springs kept the hot anions from pairing. So fast a quench leaves more disorder than a real glass has, and the composition may really crystallise or unmix. VASP then calculated the cells in r²SCAN+rVV10 at one k-point, without spin. A cell counts as relaxed if no force is over 0.15 eV/Å. A learned potential proposes how the ions follow a strain or a field, and directions in which it slides are pinned. That can leave one cell's modulus a fifth too high. The moduli are Voigt's averages, an upper bound. Neighbours are counted within 1.32 times the cation's usual distance to its three nearest anions, and their means are over the cations. The mean bond length averages each kind of bond's median. The formation energy is from the elements' crystals and molecules, whose runs had their own cutoff and k-meshes, with no correction. The electrons' responses are plain r²SCAN's. The spectrum is of independent electrons on a finer mesh, with the empty bands raised by HSE06's shift. Tauc's line is fitted where α is 30,000 to 200,000 per cm, and no gap is given where it ends well below the cells' lowest transitions. The index is at 633 nm, from ε∞ in a finite field, with that spectrum's dispersion.", "check_against_measurements": {"summary": "Against measurements on dense films and bulk glasses of oxides and oxynitrides, this method's mean error, and its root-mean-square error in a change, were: density 1% low and 5% (45 cases); Young's modulus 18% low and 21% (29 cases); index 1% high and 3% (34 cases); dielectric constant κ 3% low and 37% (76 cases); Tauc gap 13% low and 23% (31 cases, and 1 with no value). Over amorphous materials of all sorts, they were 1% high and 2% for 50 bond lengths, and 1% high and 13% for 53 coordination numbers. No formation energy or thermal conductivity was compared.", "properties": {"density": {"bar": "met", "least_change_taken_as_resolved": "12%"}, "Young's modulus": {"bar": "missed, with an error in a change of 21% (23% among films), against a bar of 11% and 64% for predicting no change", "least_change_taken_as_resolved": "26%"}, "refractive index": {"bar": "missed, with an error in a change of 4.1% among films, against a bar of 3.5% and 19% for predicting no change", "least_change_taken_as_resolved": "7%"}, "dielectric constant κ": {"bar": "missed, with an error in a change of 37% (45% among films), against a bar of 15% and 90% for predicting no change", "least_change_taken_as_resolved": "57%"}, "Tauc gap": {"bar": "missed, with an error in a change of 23%, against a bar of 9% and 39% for predicting no change", "least_change_taken_as_resolved": "26%"}, "mean bond length": {"bar": "missed, with an error in a change of 2.7% among films, against a bar of 2% and 22% for predicting no change", "least_change_taken_as_resolved": "4%"}, "mean coordination number": {"bar": "missed, with an error in a change of 13% (15% among films), against a bar of 10% and 69% for predicting no change", "least_change_taken_as_resolved": "17%"}}}, "known_limit": "In the comparison with measurements, five of nine films with much La or Zr had a calculated κ of 1.6 to 1.8 times the measured one, though two of LaLuO₃ had a third too little. So a rise in κ that comes from adding either may not be real.", "atoms_in_the_cell": {"Al": 9, "Hf": 7, "La": 16, "Nb": 5, "O": 64}, "density_g_per_cm3": 6.096, "youngs_modulus_gpa": 89.631, "mean_coordination": 6.135, "mean_bond_length_angstrom": 2.238, "formation_energy_ev_per_atom": -3.537, "static_dielectric_constant": 19.117, "refractive_index": 2.011, "tauc_gap_ev": 4.663, "bulk_modulus_gpa": 82.5, "shear_modulus_gpa": 33.979, "electronic_dielectric_constant": 3.922, "hse06_gap_between_levels_at_gamma_ev": 4.434, "failures": [], "structure_from_the_learned_potential": {"cubic_cell_side_angstrom": 11.237, "positions_angstrom": {"Al": [[2.32, 9.006, 7.427], [1.947, 5.372, 9.073], [1.348, 2.234, 9.794], [1.808, 4.901, 3.019], [3.091, 11.028, 10.042], [0.343, 1.469, 6.95], [10.818, 9.629, 7.164], [3.459, 6.326, 0.66], [5.192, 5.323, 8.055]], "Hf": [[1.897, 0.049, 4.824], [9.691, 6.14, 9.895], [2.227, 8.477, 2.767], [1.887, 0.77, 1.502], [4.757, 11.0, 6.293], [6.225, 0.408, 9.218], [7.869, 3.414, 9.464]], "La": [[4.966, 4.025, 3.226], [10.204, 6.58, 2.924], [10.627, 5.057, 6.943], [9.689, 2.409, 4.287], [5.086, 0.058, 2.732], [10.64, 3.653, 0.722], [7.957, 9.273, 0.858], [4.506, 8.117, 9.558], [2.837, 6.531, 5.692], [4.134, 3.38, 10.847], [7.349, 5.927, 6.018], [3.467, 3.196, 6.542], [0.792, 8.461, 10.606], [7.827, 8.495, 8.499], [8.085, 10.008, 4.9], [9.89, 0.393, 10.021]], "Nb": [[10.683, 10.168, 2.761], [7.03, 2.447, 6.518], [6.552, 6.095, 0.538], [7.284, 2.278, 1.243], [5.823, 7.519, 3.389]], "O": [[2.812, 4.89, 1.528], [0.201, 1.619, 8.665], [0.665, 1.723, 0.134], [2.925, 1.494, 9.649], [8.89, 6.467, 7.994], [2.537, 6.624, 10.272], [7.804, 5.22, 10.581], [10.4, 5.868, 0.584], [0.76, 0.879, 3.206], [6.251, 9.16, 2.476], [8.758, 2.354, 11.004], [6.02, 6.862, 8.243], [9.146, 9.287, 6.772], [6.84, 7.966, 4.949], [5.001, 6.388, 1.882], [7.197, 0.401, 1.211], [2.573, 9.74, 8.982], [0.808, 9.573, 4.065], [1.558, 3.917, 10.066], [5.88, 10.567, 4.831], [9.603, 5.943, 4.991], [6.561, 7.804, 10.872], [3.518, 1.803, 1.507], [9.515, 0.143, 3.598], [0.804, 8.41, 6.87], [3.779, 0.872, 4.745], [2.801, 10.507, 2.811], [6.519, 4.085, 8.053], [0.028, 11.118, 6.238], [1.977, 1.458, 6.36], [8.328, 3.709, 6.056], [5.65, 3.041, 5.429], [10.335, 10.637, 0.961], [4.845, 5.807, 10.787], [6.274, 5.698, 3.98], [0.276, 6.268, 9.127], [1.506, 6.63, 3.474], [10.86, 9.913, 8.918], [8.744, 3.032, 2.213], [3.795, 4.496, 8.763], [7.75, 10.526, 9.86], [3.387, 7.651, 7.602], [9.703, 4.105, 9.159], [5.836, 10.067, 7.816], [5.294, 1.371, 7.461], [1.758, 5.029, 7.255], [6.185, 4.017, 1.076], [0.195, 4.219, 2.862], [7.585, 6.878, 1.931], [4.702, 5.368, 6.36], [9.317, 8.883, 3.027], [4.013, 7.919, 3.894], [0.433, 8.525, 1.761], [9.358, 8.063, 10.409], [7.888, 1.155, 5.537], [6.221, 2.181, 10.441], [3.039, 8.011, 1.047], [2.835, 4.348, 4.352], [2.984, 10.002, 6.121], [10.892, 2.83, 6.133], [4.796, 10.736, 10.313], [6.206, 2.099, 2.823], [2.036, 10.588, 0.134], [7.831, 1.692, 8.323]]}}, "structure_relaxed_by_dft": {"cubic_cell_side_angstrom": 11.233, "positions_angstrom": {"Al": [[2.313, 8.995, 7.414], [1.947, 5.381, 9.074], [1.341, 2.238, 9.801], [1.802, 4.889, 3.028], [3.084, 11.036, 10.021], [0.359, 1.459, 6.959], [10.814, 9.613, 7.139], [3.451, 6.327, 0.673], [5.183, 5.338, 8.056]], "Hf": [[1.89, 0.041, 4.838], [9.677, 6.133, 9.893], [2.237, 8.471, 2.769], [1.921, 0.758, 1.514], [4.738, 10.999, 6.287], [6.216, 0.407, 9.203], [7.865, 3.413, 9.462]], "La": [[4.954, 4.027, 3.228], [10.208, 6.601, 2.929], [10.624, 5.049, 6.951], [9.71, 2.436, 4.281], [5.102, 0.06, 2.747], [10.653, 3.65, 0.728], [7.961, 9.274, 0.855], [4.487, 8.135, 9.574], [2.837, 6.525, 5.701], [4.118, 3.384, 10.843], [7.341, 5.911, 6.017], [3.469, 3.188, 6.544], [0.778, 8.448, 10.605], [7.828, 8.5, 8.491], [8.092, 10.022, 4.892], [9.885, 0.389, 10.023]], "Nb": [[10.689, 10.189, 2.752], [7.033, 2.439, 6.521], [6.539, 6.096, 0.529], [7.273, 2.273, 1.243], [5.833, 7.513, 3.392]], "O": [[2.822, 4.882, 1.545], [0.183, 1.63, 8.673], [0.68, 1.721, 0.152], [2.924, 1.51, 9.629], [8.882, 6.464, 7.989], [2.524, 6.627, 10.285], [7.792, 5.226, 10.563], [10.378, 5.871, 0.595], [0.768, 0.864, 3.205], [6.24, 9.154, 2.478], [8.763, 2.368, 11.002], [6.013, 6.877, 8.238], [9.143, 9.27, 6.742], [6.825, 7.966, 4.957], [4.994, 6.395, 1.877], [7.177, 0.394, 1.2], [2.574, 9.755, 8.951], [0.827, 9.562, 4.053], [1.548, 3.925, 10.072], [5.879, 10.56, 4.84], [9.606, 5.908, 4.981], [6.56, 7.807, 10.857], [3.541, 1.814, 1.491], [9.51, 0.167, 3.572], [0.805, 8.398, 6.836], [3.773, 0.874, 4.755], [2.815, 10.5, 2.785], [6.502, 4.092, 8.055], [0.033, 11.111, 6.222], [2.012, 1.412, 6.418], [8.347, 3.705, 6.091], [5.661, 3.048, 5.423], [10.293, 10.597, 0.939], [4.832, 5.819, 10.789], [6.296, 5.686, 3.963], [0.277, 6.274, 9.132], [1.504, 6.62, 3.474], [10.849, 9.906, 8.891], [8.748, 3.013, 2.206], [3.783, 4.526, 8.769], [7.747, 10.535, 9.855], [3.361, 7.626, 7.627], [9.699, 4.112, 9.155], [5.827, 10.065, 7.82], [5.296, 1.379, 7.458], [1.757, 5.027, 7.253], [6.192, 4.028, 1.07], [0.185, 4.209, 2.868], [7.563, 6.873, 1.938], [4.701, 5.37, 6.353], [9.317, 8.894, 3.03], [4.01, 7.891, 3.897], [0.442, 8.533, 1.763], [9.351, 8.056, 10.402], [7.9, 1.152, 5.539], [6.217, 2.184, 10.447], [3.051, 8.019, 1.045], [2.827, 4.327, 4.362], [2.985, 9.964, 6.093], [10.943, 2.825, 6.121], [4.785, 10.736, 10.304], [6.207, 2.112, 2.829], [2.03, 10.592, 0.115], [7.825, 1.687, 8.328]]}}, "run_times": ["melt and quench on the learned potential PET-MAD-S 1.6 (with VASP's single points, to correct its pressure), 6 runs (96 to 102 atoms): 5,135 to 5,630 s each on 4 vCPUs (AMD EPYC, Intel Xeon).", "r²SCAN+rVV10 relaxation in VASP, 6 runs (96 to 102 atoms): 854 to 2,909 s each on 16 vCPUs (AMD EPYC).", "r²SCAN response to a field in VASP, 4 runs (96 to 101 atoms): 1,634 to 3,398 s each on 16 vCPUs (AMD EPYC, Intel Xeon).", "r²SCAN+rVV10 force constants in VASP, 4 runs (96 to 101 atoms): 592 to 1,307 s each on 16 vCPUs (AMD EPYC).", "r²SCAN+rVV10 elastic constants in VASP, 6 runs (96 to 102 atoms): 1,506 to 3,143 s each on 16 vCPUs (AMD EPYC, Intel Xeon).", "HSE06 levels in VASP, 4 runs (96 to 101 atoms): 331 to 620 s each on 16 vCPUs (AMD EPYC).", "r²SCAN optical spectrum in VASP, 4 runs (96 to 101 atoms): 1,003 to 1,215 s each on 16 vCPUs (AMD EPYC)."]}